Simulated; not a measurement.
{"formula": "AgHg2AlSe4", "space_group": "I-42m", "property": "second-order optical susceptibility", "method": {"name": "r²SCAN perturbation theory to third order, for the electrons at low frequency with the ions held, on the structure from r²SCAN+rVV10", "program": "The DFT code, with our own scripts for the figures over directions", "known_error": "The error of these figures isn't known, since our tests against measurement counted no such run."}, "notes": ["The response has local fields but no excitons, and keeps r²SCAN's own gap, which is about 0.5 eV on its k-mesh, though a mesh can miss the band edges.", "A direction in square brackets is a lattice vector's.", "The values leave out spin–orbit coupling.", "The remaining notes are on the crystal's structure and ground state.", "r²SCAN+rVV10 puts Cu's and Ag's filled d levels too high, so such a compound's gap is typically 0.6 to 1.1 eV too narrow, and can close."], "caution": "Some of these results are doubtful; see the notes after them.", "values": {"powder_d_pm_per_V": null, "largest_d_with_pump_and_harmonic_polarised_alike_pm_per_V": null}, "structure": {"cell": {"a": 6.065, "c": 11.549}, "sites": [["Ag", "2a", 0, 0, 0], ["Hg", "4d", 0, 0.5, 0.25], ["Al", "2b", 0, 0, 0.5], ["Se", "8i", 0.233, 0.233, 0.3857]], "relaxed_in": "r²SCAN+rVV10", "starting_structure": "a calculated one from the Alexandria database"}, "ground_state": {"method": "r²SCAN+rVV10", "program": "dft", "energy_above_hull_meV_per_atom": 17, "magnetic_order": "none"}, "notes_on_the_results": {"notes": ["This run failed a check, so its figures are only in these notes, as calculated, and aren't given as values. In r²SCAN+rVV10 the least direct gap is only 0.43 eV, under our limit of 0.7 eV, below which a response of third order depends strongly on the gap, and may not be converged.", "d = χ⁽²⁾/2 in pm/V, with x, y and z along a, b and c: d₁₄ = −105, and symmetry gives the rest.", "Kurtz and Perry's root mean square over orientations, as for a powder, is 88.5 pm/V. With the pump and its harmonic polarised alike, d reaches 121 pm/V, along [221].", "The electrons' refractive index at low frequency is 2.995 for light polarised across c and 2.987 along it. Miller's ratio, the powder's d over the cube of the mean susceptibility of 7.95, is 0.176 pm/V. The run bounds its own numerical error at 0.09 pm/V in an entry of d.", "A polar vibration, at 13 cm⁻¹, is too near zero to tell whether the crystal would distort."]}, "run_times": {"this_property": ["r²SCAN DFPT Raman tensors and χ⁽²⁾ with their ground state (8 atoms, 4×4×4 k-mesh, 7×7×7 k-mesh for the density and further k-points of its own for the field's response): 14 min on 16 vCPUs (AMD EPYC)."]}}